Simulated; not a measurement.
{"formula": "Ag2MgTiSe4", "space_group": "I-4", "property": "surface energy and band edges", "of": {"face": "(1 0 1)", "terminations": ["Se, with Mg at 0.51 Å beneath it as cut", "Ag, with Se at 0.76 Å and Ag at 1.33 Å beneath it as cut"]}, "method": {"name": "r²SCAN+rVV10 on a slab", "program": "dft"}, "notes": ["The cut breaks 7.8 Ag–Se (2.63 to 2.65 Å) and 2.6 Mg–Se (2.56 Å) bonds per nm², for the two new faces together.", "The slab's two sides differ, so its energy and stress are their means, and any pair of numbers is in the order of the terminations.", "The slab is bare and stoichiometric. A learned potential (PET-OMat) chose its cut.", "The remaining notes are on the crystal's structure and ground state.", "r²SCAN+rVV10 puts Cu's and Ag's filled d levels too high, so such a compound's gap is typically 0.6 to 1.1 eV too narrow, and can close."], "caution": "Some of these results are doubtful; see the notes after them.", "values": {"mean_surface_energy_J_per_m2": null, "ionisation_energy_eV": null, "electron_affinity_eV": null}, "structure": {"cell": {"a": 5.984, "c": 11.459}, "sites": [["Ag", "2a", 0, 0, 0], ["Ag", "2c", 0, 0.5, 0.25], ["Mg", "2b", 0, 0, 0.5], ["Ti", "2d", 0, 0.5, 0.75], ["Se", "8g", 0.2267, 0.2622, 0.6303]], "relaxed_in": "r²SCAN+rVV10", "starting_structure": "a calculated one from the Alexandria database", "slab": {"atoms": 32, "thickness_A": 21.2, "surface_cell": {"a": 5.98, "b": 7.12, "gamma": 114.8}}}, "ground_state": {"method": "r²SCAN+rVV10", "program": "dft", "energy_above_hull_meV_per_atom": 90, "magnetic_order": "none"}, "notes_on_the_results": {"notes": ["As cut, the slab has an electric field inside, from a polar cut or from charge that passes between its sides, and it wasn't relaxed. Another termination of this face needn't have one. Such a field tilts a slab's levels, and makes its energy depend on its thickness. So its figures are unreliable, and none is given as a value."], "on_the_method": {"known_error": "None applies, since it gives no value."}}, "run_times": {"this_property": ["The learned potential PET-OMat, first guess at the structure, which DFT may not use (8 atoms): 9 s on 4 vCPUs (AMD EPYC).", "The learned potential PET-OMat, screening and relaxations of candidate slabs, 4 runs (at most 128 atoms): from 67 s (1 face) to 7.1 min (14 faces) on 16 vCPUs, summing to 11 min.", "r²SCAN+rVV10 single point, 13 runs: from 9 s (16 atoms, 40 k-points) to 4.1 min (32 atoms, 80 k-points, cell with vacuum) on 16 vCPUs, summing to 17 min.", "r²SCAN+rVV10 single point, 3 runs: from 12 s (8 atoms, 60 k-points) to 47 s (8 atoms, 72 k-points) on 4 vCPUs, summing to 74 s.", "r²SCAN+rVV10 relaxation in a fixed cell, 4 runs (cell with vacuum): from 46 s (48 atoms, 6 k-points, 6 steps) to 2.2 min (64 atoms, 8 k-points, 8 steps) on 16 vCPUs (AMD EPYC), summing to 5.2 min.", "r²SCAN+rVV10 single point with band energies (64 atoms, 15 k-points, bands at 22 k-points, cell with vacuum): 3.0 min on 16 vCPUs (AMD EPYC).", "r²SCAN+rVV10 single point with band energies, 2 runs (8 atoms, bands at 1 k-point): 12 s (75 k-points) and 18 s (32 k-points) on 4 vCPUs (Intel Xeon).", "HSE06 single point with band energies (8 atoms, 75 k-points, bands at 5 k-points): 20 s on 16 vCPUs (AMD EPYC).", "HSE06 single point (48 atoms, 6 k-points, cell with vacuum): 4.8 min on 16 vCPUs (AMD EPYC).", "Together these used 11 vCPU-hours.", "These runs were for 4 cuts of its faces together."]}}